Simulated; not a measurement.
{"formula": "Ba2SrCaPd", "space_group": "P4/mmm", "property": "electric field gradients and quadrupole couplings", "method": {"name": "r²SCAN", "program": "our DFT code", "known_error": "In our tests on 74 crystals, 83 quadrupole couplings of various elements lay typically 10% from the measured ones, and within 25% four times in five, though small ones can be far off."}, "notes": ["The gradients are for atoms at rest. Vzz is the tensor's principal value of largest size. A coupling is the size of eQVzz/h, for the isotope's tabulated quadrupole moment Q (Stone, IAEA, INDC(NDS)-0833, 2021).", "The gradient at Pd is what is left of large parts that cancel. In our repeats of gradients over 0.3 × 10²¹ V/m² that passed our other checks, our DFT code's and VASP's sizes differed by over a quarter at 3 of 36 sites of Pd and 12 of 55 of Pt."], "caution": "Some of these results are doubtful; see the notes after them.", "structure": {"cell": {"a": 6.323, "c": 5.901}, "sites": [["Ba", "2e", 0, 0.5, 0.5], ["Sr", "1a", 0, 0, 0], ["Ca", "1c", 0.5, 0.5, 0], ["Pd", "1d", 0.5, 0.5, 0.5]], "relaxed_in": "r²SCAN", "starting_structure": "a calculated one from the Alexandria database"}, "values": {"sites": {"Ba": {"Vzz_1e21_V_per_m2": -7.98, "asymmetry": 0.31, "Vzz_axis": "at right angles to c (towards a neighbouring Pd)", "isotope": "137Ba", "quadrupole_coupling_size_MHz": 45.5, "highest_NQR_line_MHz": 23.1}, "Sr": {"Vzz_1e21_V_per_m2": null}, "Ca": {"Vzz_1e21_V_per_m2": -3.98, "asymmetry": 0.0, "isotope": "43Ca", "quadrupole_coupling_size_MHz": 3.92, "highest_NQR_line_MHz": 0.841}, "Pd": {"Vzz_1e21_V_per_m2": -3.02, "asymmetry": 0.0, "isotope": "105Pd", "quadrupole_coupling_size_MHz": 48.2, "highest_NQR_line_MHz": 14.5}}}, "ground_state": {"method": "r²SCAN", "program": "our DFT code", "energy_above_hull_meV_per_atom": 52, "magnetic_order": "none"}, "notes_on_the_results": {"notes": ["In 10²¹ V/m², Vzz comes out as −0.15 (asymmetry 0.00) at Sr. That isn't given as a value, since it changes much with the k-points.", "At Ca and Pd, a coarser mesh of k-points may change the gradient by up to a quarter, or by 0.04 × 10²¹ V/m² where it is small."]}, "run_times": {"this_property": ["Our DFT code, r²SCAN single point with electric field gradients, 2 runs (5 atoms): 16 s (784 k-points) and 20 s (1,620 k-points) on 4 vCPUs (AMD EPYC)."]}}